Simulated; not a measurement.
{"formula": "Ce2MgN2Se2", "space_group": "C2/m", "property": "band gap", "method": {"name": "HSE06, without phonons or spin–orbit coupling, but for the values that name the coupling", "program": "dft", "known_error": "In our three tests on gaps that end in an empty f level, HSE06 without spin–orbit coupling lay 0 to 1.1 eV above the measured optical gap."}, "structure": {"cell": {"a": 11.502, "b": 3.851, "c": 7.044, "beta": 121.72}, "sites": [["Ce", "4i", 0.1954, 0, 0.7573], ["Mg", "2a", 0, 0, 0], ["N", "4i", 0.2028, 0, 0.0837], ["Se", "4i", 0.4356, 0, 0.6721]], "relaxed_in": "r²SCAN", "starting_structure": "a calculated one from the Alexandria database"}, "values": {"band_gap_eV": 1.66, "gap_type": "direct", "valence_top_at": "Γ", "conduction_bottom_at": "Γ", "least_direct_gap_eV": 1.66, "band_gap_with_spin_orbit_eV": 1.57}, "ground_state": {"method": "r²SCAN", "program": "dft", "energy_above_hull_meV_per_atom": 20, "band_gap_eV": 0.86, "magnetic_order": "none"}, "notes_on_the_results": {"notes": ["The gap with spin–orbit coupling is HSE06's, less the 0.09 eV that the coupling takes from the gap in r²SCAN on this structure."]}, "run_times": {"this_property": ["HSE06 single point with band energies (7 atoms, 135 k-points, bands at 6 k-points): 3.3 min on 16 vCPUs (Intel Xeon).", "r²SCAN+SOC single point with band energies (7 atoms, 120 k-points, with a search for the band edges over many further k-points): 14 s on 16 vCPUs (Intel Xeon).", "Together these used 56 vCPU-minutes.", "Of these, the runs added for a study of the band edges with spin–orbit coupling (methods run: r²SCAN+SOC) used 3.7 vCPU-minutes.", "A calculation may also rest on runs that weren't added for it."]}}